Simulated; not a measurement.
{"formula": "HgBeS2", "space_group": "Cm", "property": "spin–orbit splittings at the band edges", "method": {"name": "r²SCAN with spin–orbit coupling", "program": "dft", "known_error": "In our tests on 11 semiconductors with no atom heavier than tellurium, r²SCAN's split-off energies were typically 5% under the measured ones (in Carrier and Wei, arXiv:cond-mat/0403409), while its gaps are usually too narrow, and its spin splittings have had only one test against measurement (Sakano et al., arXiv:1205.3005)."}, "notes": ["The bands, and so the gap, were made self-consistent with spin–orbit coupling, with no atom moved.", "The remaining notes are on the crystal's structure and ground state.", "The gap in r²SCAN is typically 20 to 30% too narrow, by our tests."], "structure": {"cell": {"a": 12.43, "b": 3.705, "c": 6.781, "beta": 98.11}, "sites": [["Hg", "2a", 0, 0, 0], ["Hg", "2a", 0.2387, 0, 0.713], ["Be", "2a", 0.4894, 0, 0.4629], ["Be", "2a", 0.7501, 0, 0.2336], ["S", "2a", 0.2088, 0, 0.075], ["S", "2a", 0.4451, 0, 0.7473], ["S", "2a", 0.66, 0, 0.4761], ["S", "2a", 0.9224, 0, 0.3217]], "relaxed_in": "r²SCAN", "starting_structure": "a calculated one from the Alexandria database"}, "values": {"r²SCAN_gap_without_the_coupling_eV": 1.49, "r²SCAN_gap_with_the_coupling_eV": 1.48, "valence_top_at": "Γ", "conduction_bottom_at": "Γ", "valence_spin_splitting_meV": 0, "valence_spin_splitting_coefficient_α_eV_Å": 0.13, "conduction_spin_splitting_meV": 0, "conduction_spin_splitting_coefficient_α_eV_Å": 0.08}, "ground_state": {"method": "r²SCAN", "program": "dft", "energy_above_hull_meV_per_atom": 78, "magnetic_order": "none"}, "notes_on_the_results": {"notes": ["Without the coupling, neither edge is a threefold level that lies clear of the other bands, so no split-off energy is given.", "Spins at the valence edge: the band's two branches lie within 1 meV of each other. Near Γ they part by 2αk, with a linear coefficient α of 0.13 eV Å along [0 1 0], under 0.05 roughly along [1 0 −3], and next to nothing at right angles to both. The spins mix Rashba's pattern with Dresselhaus's. Their component along any one axis makes up at most 90% of their squared length, with each direction of k weighted by its splitting squared. Rashba's pattern makes up 79% of the spins' squared length, with the same weights.", "Spins at the conduction edge: the band's two branches lie within 1 meV of each other. Near Γ they part by 2αk, with a linear coefficient α of 0.08 eV Å along [0 1 0] and next to nothing across it. The spins keep mostly to one axis, roughly along [1 0 0]. Their component along it makes up 93% of their squared length, with each direction of k weighted by its splitting squared. Rashba's pattern makes up 45% of the spins' squared length, with the same weights."]}, "run_times": {"this_property": ["r²SCAN+SOC single point with band energies (8 atoms, 60 k-points, with a search for the band edges over many further k-points): 19 s on 16 vCPUs (AMD EPYC)."]}}